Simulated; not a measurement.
{"formula": "C2S2Cl4", "space_group": "P2_1/c", "property": "relaxed structure and formation energy", "method": {"name": "r²SCAN+rVV10", "program": "dft", "known_error": "On crystals of molecules or chains in our tests, it missed measured formation enthalpies by 0.07 eV per atom and volumes by 3% on average. Its competing phases and elements may have used any of our builds. Put on one zero, their energies agreed within 0.13 meV per atom in nine of ten, but about one magnetic run in fifty ended in another state."}, "notes": ["A learned potential took the relaxation's first steps, and DFT finished it. No distortion of lower symmetry was looked for, except any that an order of spins or orbitals brings, so the crystal may be unstable against one.", "The hull is built from a list of measured and predicted phases of these elements, in the same method. Most of those were relaxed by a learned potential and then loosely by DFT, which in a few left the potential's cell as it was.", "The cohesive energy is relative to free atoms, and not to free molecules.", "A label such as Cl1 counts that element's sites, in the structure's order.", "Our list of phases has no other structure of this formula, so none was compared.", "In a crystal of molecules, the gap in r²SCAN+rVV10 was typically 35 to 45% narrower than by G₀W₀ in our tests."], "structure": {"cell": {"a": 6.296, "b": 5.929, "c": 9.292, "beta": 98.71}, "sites": [["C", "4e", 0.1713, 0.086, 0.0499], ["S", "4e", 0.0842, 0.5669, 0.3814], ["Cl", "4e", 0.2539, 0.1325, 0.5219], ["Cl", "4e", 0.3851, 0.5501, 0.6664]], "relaxed_in": "r²SCAN+rVV10", "before_relaxation": {"source": "a calculated one from the Materials Project", "space_group": "P2_1/c", "cell": {"a": 6.721, "b": 6.411, "c": 10.265, "beta": 101.08}, "sites": [["C", "4e", 0.1634, 0.0791, 0.0496], ["S", "4e", 0.0786, 0.5638, 0.3952], ["Cl", "4e", 0.2422, 0.1601, 0.5251], ["Cl", "4e", 0.3659, 0.5469, 0.6606]]}}, "values": {"formation_energy_eV_per_atom": -0.02, "energy_above_hull_meV_per_atom": 214, "cohesive_energy_eV_per_atom": 3.37, "band_gap_eV": 3.13, "gap_is_direct": true, "least_direct_gap_eV": 3.13, "density_g_per_cm3": 2.23, "volume_Å3_per_atom": 21.43, "magnetic_order": "none", "dimensions_of_bonding": 0, "is_polar": false, "nearest_neighbours_Å": {"C–Cl": 1.78, "C–S": 1.82}, "neighbours": {"C": "2 Cl at 1.78 and 1.79 Å and 2 S at 1.82 Å", "S": "2 C at 1.82 Å (84° apart)", "Cl1": "1 C at 1.78 Å", "Cl2": "1 C at 1.79 Å"}, "lowest_mixture_of_other_formulas": [{"formula": "S2Cl2", "space_group": "Fdd2", "share_of_atoms": 0.5, "formation_energy_eV_per_atom": -0.269, "structure_is_from": "the Materials Project"}, {"formula": "C2Cl6", "space_group": "Pnma", "share_of_atoms": 0.333, "formation_energy_eV_per_atom": -0.301, "structure_is_from": "the Materials Project"}, {"formula": "C", "share_of_atoms": 0.167}], "energy_above_that_mixture_meV_per_atom": 214}, "notes_on_the_results": {"notes": ["Through its 2 S and 2 Cl, C shares an edge with 1 C.", "The strongest bonds, judged by their lengths, form separate C₂S₂Cl₄ groups, and the shortest contact between those is Cl–Cl at 3.44 Å.", "The formation energy is relative to graphite, orthorhombic S₈ and Cl₂ molecules.", "No moments survive from a start with parallel spins.", "The band gap is direct, at a point near k = (0, 0.41, 0). The valence bands are as high at a point near k = (0.25, 0, 0.35), to within 0.01 eV. Here k is in the reciprocal axes of the conventional cell."]}, "run_times": {"relaxation_and_ground_state": ["r²SCAN+rVV10 single point (16 atoms, 24 k-points, spin-polarised): 32 s on 4 vCPUs (Intel Xeon).", "r²SCAN+rVV10 relaxation, 2 runs (16 atoms): 13 s (120 k-points, 2 steps) and 14 s (24 k-points, 10 steps) on 16 vCPUs (Intel Xeon).", "r²SCAN+rVV10 single point with band energies, 2 runs (16 atoms, 24 k-points): 3 s (bands at 26 k-points) and 12 s (bands at 77 k-points) on 16 vCPUs.", "r²SCAN+rVV10 single point with band energies (16 atoms, 24 k-points, bands at 10 k-points): 19 s on 4 vCPUs (Intel Xeon).", "Together these used 15 vCPU-minutes."]}}